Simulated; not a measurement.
{"formula": "Zr2W2C3", "space_group": "C2/m", "property": "Bader charges", "method": {"name": "r²SCAN, with Bader's analysis of the density", "program": "our DFT code", "known_error": "In our tests on over 100 crystals, our DFT code's and VASP's mean charges of an element differed by 0.01 e in the median, and by about 0.3 e at most, in perchlorates, where our DFT code's match a calculation with all the electrons."}, "notes": ["Sites are numbered by element in the order of the structure's list, and are given only where an element's atoms differ by 0.05 e or more.", "A Bader charge is not an oxidation state: in a salt it's usually smaller, and in an alloy it also counts how the atoms share the space.", "Our own script averages the atoms' charges, and gives any maximum of the density on a bond between two like atoms of a non-metal or metalloid to those atoms.", "Electrons between the atoms, as in an electride, count as an atom's unless the density has a maximum there.", "The values leave out spin–orbit coupling."], "structure": {"cell": {"a": 11.093, "b": 3.191, "c": 5.487, "beta": 108.83}, "sites": [["Zr", "4i", 0.3858, 0, 0.1626], ["W", "4i", 0.1485, 0, 0.3396], ["C", "2a", 0, 0, 0], ["C", "4i", 0.2476, 0, 0.749]], "relaxed_in": "r²SCAN", "starting_structure": "a calculated one from the Alexandria database"}, "values": {"mean_charges_e": {"Zr": 1.84, "W": 0.93, "C": -1.85}, "charges_of_unlike_sites_e": {"C1": -1.89, "C2": -1.83}, "mean_basin_volumes_Å3": {"Zr": 12.4, "W": 16.0, "C": 11.7}}, "ground_state": {"method": "r²SCAN", "program": "our DFT code", "energy_above_hull_meV_per_atom": 37, "magnetic_order": "none"}, "run_times": {"this_property": ["Our DFT code, r²SCAN single point with Bader charges (7 atoms, 972 k-points): 28 s on 4 vCPUs (AMD EPYC)."]}}